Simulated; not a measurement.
{"formula": "Si2CN4", "space_group": "Aea2", "property": "a dopant's or impurity's charge states, levels and formation energy", "of": {"defect": "Cd on C's site"}, "series": ["Guests on C's site in Si2CN4 (Aea2)", "Cd on C's site in different crystals"], "results": {"r²SCAN": {"method": {"name": "r²SCAN supercell at one k-point, searched from several starting structures in PBEsol, with more supplied afterwards, corrected for its size, and set against HSE06's band edges, with the energies of the states that are stable or nearly so from a larger supercell of 168 atoms", "program": "VASP 6.6.1 for the supercells and the alignment of the band edges, and our DFT code for the host's permittivities, gap in HSE06 and competing phases, with our own scripts for the search, the relaxations and the size correction", "known_error": "As it's run here, against 16 measured levels of s and p elements on a site (12 in Si or Ge), this method was 0.09 eV off on average, or 7% of the gap (34% at worst), where guessing mid-gap is 31% off. That passed our mark. It gave no value for 2 more. The tests of the method as it's run here weren't blind: the calculation, and our rules for which values count, were refined after results on those cases had been seen, though nothing was fitted to them. Formation energies were checked only for 8 interstitial 3d metals in Si, and were 0.43 eV (16%) from measured ones on average, and mostly too low.", "formation_energies": "They are VASP's, all lowered by 0.11 eV, which is our DFT code's difference from it on single points at a charge of 0, each with its own elements. That is because VASP's PAW files here are lighter."}, "values": {"host_band_gap_in_HSE06_eV": 5.77, "stable_charges": [3, 2, 1, 0, -2], "further_charges_may_be_stable": true, "transition_levels": [{"charges": "+3/+2", "above_valence_band_eV": 0.82, "below_conduction_band_eV": 4.95}, {"charges": "+2/+1", "above_valence_band_eV": 1.32, "below_conduction_band_eV": 4.46}, {"charges": "+1/0", "above_valence_band_eV": 1.77, "below_conduction_band_eV": 4.0}, {"charges": "0/-2", "above_valence_band_eV": 3.41, "below_conduction_band_eV": 2.36}], "formation_energy_with_fermi_level_at_valence_band_top_eV": {"+4": -0.09, "+3": -0.13, "+2": 0.69, "+1": 2.01, "0": 3.77, "-1": 7.82, "-2": 10.59}, "formation_energy_with_fermi_level_in_mid_gap_eV": 3.77, "growth_for_these_energies": {"chemical_potentials_from_elements_at_0_K_eV": {"Cd": -0.08, "C": 0.0}, "in_equilibrium_with": ["the phases into which the crystal would decompose, in its place", "elemental C", "solid CdCN₂ from the Materials Project"]}, "unpaired_electrons": {"+3": 1, "+2": 0, "+1": 1, "0": 0, "-2": 0}, "capture_of_a_carrier": {"charge_before": 1, "captures": "electron", "zero_phonon_line_eV": 4.0, "relaxation_energy_eV": 1.76, "mean_phonon_energy_meV": null, "huang_rhys_factor": null, "classical_barrier_to_nonradiative_capture_eV": null, "emission_peak_if_radiative_eV": 2.24, "emission_width_at_300_K_eV": null}}, "bader_charges": {"method": "Bader's partition of r²SCAN's density in our DFT code, on VASP's structures and spins, in units of e. They are usually much smaller than formal charges.", "by_the_cell's_charge": {"+3": {"guest": 1.23, "atom_that_it_replaces": 1.94, "nearest_neighbours": [{"element": "C", "count": 1, "mean_charge": 1.86, "in_the_perfect_crystal": 1.94}, {"element": "N", "count": 5, "mean_charge": -1.54, "in_the_perfect_crystal": -1.93}]}, "+2": {"guest": 0.58, "atom_that_it_replaces": 1.94, "nearest_neighbours": [{"element": "Si", "count": 1, "mean_charge": 2.58, "in_the_perfect_crystal": 3.25}, {"element": "C", "count": 2, "mean_charge": 1.9, "in_the_perfect_crystal": 1.94}, {"element": "N", "count": 5, "mean_charge": -1.71, "in_the_perfect_crystal": -2.05}]}, "+1": {"guest": 0.57, "atom_that_it_replaces": 1.94, "nearest_neighbours": [{"element": "Si", "count": 1, "mean_charge": 2.54, "in_the_perfect_crystal": 3.25}, {"element": "N", "count": 3, "mean_charge": -0.84, "in_the_perfect_crystal": -1.81}]}, "0": {"guest": 0.41, "atom_that_it_replaces": 1.94, "nearest_neighbours": [{"element": "Si", "count": 2, "mean_charge": 2.25, "in_the_perfect_crystal": 3.25}, {"element": "N", "count": 2, "mean_charge": -0.07, "in_the_perfect_crystal": -1.81}]}, "−2": {"guest": 0.98, "atom_that_it_replaces": 1.94, "nearest_neighbours": [{"element": "N", "count": 2, "mean_charge": -2.03, "in_the_perfect_crystal": -1.81}]}}}, "second_code": {"method": "Our DFT code repeated the stable states in r²SCAN as single points on VASP's structures and spins, with its own PAW files and its own energies of the elements. It then searched each for a lower electronic state, with the spin free and the atoms held. The structures, the band edges, any change in a larger supercell and any hydrogen-like estimate are taken from the first calculation, so those aren't checked.", "levels_above_valence_band": {"(+3/+2)": {"VASP_eV": 0.82, "dft_eV": 0.79, "difference_as_percent_of_the_gap": -0.5}, "(+2/+1)": {"VASP_eV": 1.32, "dft_eV": 1.45, "difference_as_percent_of_the_gap": 2.4}, "(+1/0)": {"VASP_eV": 1.77, "dft_eV": 1.68, "difference_as_percent_of_the_gap": -1.5}, "(0/−2)": {"VASP_eV": 3.41, "dft_eV": 3.43, "difference_as_percent_of_the_gap": 0.4}}, "formation_energy_from_the_elements_in_mid_gap": {"VASP_eV": 3.81, "dft_eV": 3.7, "difference_as_percent": -2.9}, "search_by_charge": {"+3": "It found no state more than 0.05 eV lower.", "+2": "It found no state more than 0.05 eV lower.", "+1": "It found no state more than 0.05 eV lower.", "0": "It found no state more than 0.05 eV lower.", "−2": "It found no state more than 0.05 eV lower."}}, "g0w0": {"method": "Our DFT code ran G₀W₀ from r²SCAN, without spin–orbit coupling, on the host's own cell, with a k-mesh of 3×3×3, and on the defect's closed shells, with the supercell's 84 sites and one k-point. A closed shell's quasiparticle gives the level with the atoms held, and our own code corrects that for the cell's size, taking its charge as a point. VASP's energy of the relaxation that follows is added where an electron leaves, and subtracted where one arrives. A level that takes several electrons at once is the mean of its steps. These levels weren't converged in the cell's size or checked against measurements, and a d or f level can depend strongly on the functional from which G₀W₀ starts.", "host's_gap_eV": 7.07, "levels": {"(+3/+2)": {"r²SCAN's_level_as_percent_of_HSE06's_gap": 14, "G₀W₀'s_level_above_its_valence_band_eV": 0.83, "as_percent_of_its_gap": 12, "steps": [{"from_charge": 2, "to_charge": 3, "G₀W₀'s_level_with_the_atoms_held_eV": -0.49, "r²SCAN's_relaxation_energy_eV": 1.41, "change_in_a_larger_supercell_eV": -0.09}]}, "(+2/+1)": {"r²SCAN's_level_as_percent_of_HSE06's_gap": 23, "G₀W₀'s_level_above_its_valence_band_eV": 2.0, "as_percent_of_its_gap": 28, "steps": [{"from_charge": 2, "to_charge": 1, "G₀W₀'s_level_with_the_atoms_held_eV": 3.48, "r²SCAN's_relaxation_energy_eV": 1.39, "change_in_a_larger_supercell_eV": -0.08}]}, "(+1/0)": {"r²SCAN's_level_as_percent_of_HSE06's_gap": 31, "G₀W₀'s_level_above_its_valence_band_eV": 2.08, "as_percent_of_its_gap": 29, "steps": [{"from_charge": 0, "to_charge": 1, "G₀W₀'s_level_with_the_atoms_held_eV": 1.16, "r²SCAN's_relaxation_energy_eV": 0.92}]}, "(0/−2)": {"r²SCAN's_level_as_percent_of_HSE06's_gap": 59, "doubt": "Our DFT code warned of this quasiparticle, or it mixes several of r²SCAN's orbitals.", "G₀W₀'s_level_above_its_valence_band_eV": 4.18, "as_percent_of_its_gap": 59, "steps": [{"from_charge": 0, "to_charge": -1, "G₀W₀'s_level_with_the_atoms_held_eV": 6.67, "r²SCAN's_relaxation_energy_eV": 1.46, "change_in_a_larger_supercell_eV": 0.03}, {"from_charge": -2, "to_charge": -1, "G₀W₀'s_level_with_the_atoms_held_eV": 1.98, "r²SCAN's_relaxation_energy_eV": 0.99, "change_in_a_larger_supercell_eV": 0.15}]}}}}, "HSE06": {"method": {"name": "HSE06 supercell at one k-point, with the atoms relaxed from where r²SCAN left them after a search in PBEsol, and also from where the other hybrid did, and from the structures that were supplied afterwards, and corrected for its size, with r²SCAN's changes of energy in a larger supercell of 168 atoms", "program": "Our DFT code, after the semilocal runs in VASP 6.6.1, with our own scripts for the search, the relaxations and the size correction", "known_error": "As it's run here, against 18 measured levels of s and p elements on a site (13 in Si or Ge), this method was 0.08 eV off on average, or 9% of the gap (36% at worst), and mostly too high, where guessing mid-gap is 32% off. That passed our mark. The tests of the method as it's run here weren't blind: the calculation, and our rules for which values count, were refined after results on those cases had been seen, though nothing was fitted to them."}, "values": {"host_band_gap_eV": 5.78, "stable_charges": [4, 3, 2, 1, 0, -2], "further_charges_may_be_stable": true, "transition_levels": [{"charges": "+4/+3", "above_valence_band_eV": 0.26, "below_conduction_band_eV": 5.52}, {"charges": "+3/+2", "above_valence_band_eV": 0.73, "below_conduction_band_eV": 5.05}, {"charges": "+2/+1", "above_valence_band_eV": 1.46, "below_conduction_band_eV": 4.32}, {"charges": "+1/0", "above_valence_band_eV": 1.6, "below_conduction_band_eV": 4.18}, {"charges": "0/-2", "above_valence_band_eV": 3.47, "below_conduction_band_eV": 2.32}], "capture_of_a_carrier": {"charge_before": 1, "captures": "electron", "zero_phonon_line_eV": 4.18, "relaxation_energy_eV": 2.04, "mean_phonon_energy_meV": null, "huang_rhys_factor": null, "classical_barrier_to_nonradiative_capture_eV": null, "emission_peak_if_radiative_eV": 2.13, "emission_width_at_300_K_eV": null}}}, "DD-RSH-CAM": {"method": {"name": "DD-RSH-CAM supercell at one k-point, with the atoms relaxed from where r²SCAN left them after a search in PBEsol, and also from where the other hybrid did, and from the structures that were supplied afterwards, and corrected for its size, with r²SCAN's changes of energy in a larger supercell of 168 atoms", "program": "Our DFT code, after the semilocal runs in VASP 6.6.1, with our own scripts for the search, the relaxations and the size correction", "known_error": "As it's run here, against 16 measured levels of s and p elements on a site (13 in Si or Ge), this method was 0.10 eV off on average, or 10% of the gap (42% at worst), and mostly too high, where guessing mid-gap is 31% off. That passed our mark. It gave no value for 2 more. The tests of the method as it's run here weren't blind: the calculation, and our rules for which values count, were refined after results on those cases had been seen, though nothing was fitted to them."}, "values": {"host_band_gap_eV": 7.46, "stable_charges": [4, 3, 2, 1, 0, -2], "further_charges_may_be_stable": true, "transition_levels": [{"charges": "+4/+3", "above_valence_band_eV": 1.3, "below_conduction_band_eV": 6.16}, {"charges": "+3/+2", "above_valence_band_eV": 1.77, "below_conduction_band_eV": 5.69}, {"charges": "+2/+1", "above_valence_band_eV": 2.31, "below_conduction_band_eV": 5.14}, {"charges": "+1/0", "above_valence_band_eV": 2.78, "below_conduction_band_eV": 4.68}, {"charges": "0/-2", "above_valence_band_eV": 4.46, "below_conduction_band_eV": 3.0}], "capture_of_a_carrier": {"charge_before": 1, "captures": "electron", "zero_phonon_line_eV": 4.68, "relaxation_energy_eV": 2.11, "mean_phonon_energy_meV": null, "huang_rhys_factor": null, "classical_barrier_to_nonradiative_capture_eV": null, "emission_peak_if_radiative_eV": 2.57, "emission_width_at_300_K_eV": null}}}}, "agreement": "The functionals r²SCAN, HSE06 and DD-RSH-CAM agree that this defect can turn positive (a donor level) or negative (an acceptor level), but not on its charges: in r²SCAN it is stable at a charge of +3, +2, +1, 0 and −2; in HSE06 and DD-RSH-CAM at +4, +3, +2, +1, 0 and −2. A level counts here however deep it is, and needn't dope the crystal. Further charges may be stable in each. Of the levels that can be compared, (+4/+3) differs most: HSE06 and DD-RSH-CAM put it 4% and 17% of the way up their gaps, and differ by 13% of the gap. These results aren't independent: they share the structures that were supplied, the hybrids otherwise start from r²SCAN's structures and spins, or from each other's, and try no other charge, and r²SCAN takes HSE06's band edges.", "formation_energy_from_the_elements_in_mid_gap": {"about": "The guest comes from its element at 0 K, and any atom that it replaces returns to its own, so no compound limits their chemical potentials. The Fermi level is in the middle of HSE06's gap, and each method has its own lowest charge there. The elements have r²SCAN's structures and magnetic orders in each method, but for weak moments and moves worth under 0.05 eV, and any change that r²SCAN found in a larger supercell is added in each. Unless it's noted otherwise, the r²SCAN and rev-vdW-DF2 values are VASP's, shifted by our DFT code's difference from it on single points in r²SCAN. The HSE06 value comes from the same code and supercells as its levels, with no dispersion forces. The rev-vdW-DF2 value comes from single points in VASP on r²SCAN's structures and spins, at each charge within 0.5 eV of the lowest in r²SCAN. HSE06's and rev-vdW-DF2's formation energies haven't been checked against measurements.", "r²SCAN": {"program": "VASP, shifted towards our DFT code", "charge": 0, "energy_eV": 3.7}, "HSE06": {"program": "our DFT code", "charge": 0, "energy_eV": 3.75, "by_charge_with_fermi_level_at_valence_band_top_eV": {"+4": -0.3, "+3": -0.04, "+2": 0.69, "+1": 2.15, "0": 3.75, "−2": 10.68}}, "rev-vdW-DF2": {"program": "VASP, shifted towards our DFT code", "charge": 0, "energy_eV": 3.07}, "agreement": {"on_the_sign": "they agree", "spread_eV": 0.68, "spread_as_percent_of_the_mean_size": 19}}, "explaining_quantities": {"about": "These are for the first supercell, and the charges that came out stable, except those whose energy is only an estimate. Each functional relaxes from the last one's structure, and stops once it's predicted to gain under 8 meV more (16 in r²SCAN, after its first step), so distances may be a few hundredths of an Å off its own minimum, or still the last one's. One k-point can split bonds that should be equal, by as much as 6% for a soft centre in a narrow gap, and so a splitting of that size doesn't show a real distortion. A guest's move off its site may be false too. Orbitals are Kohn–Sham ones at the supercell's one k-point, which misses the band edges, and count from that functional's own valence-band top with no correction for the cell's charge, so they aren't transition levels. The nearest atoms needn't all be bonded.", "host_band_edges_on_r²SCAN's_structure_with_the_mean_potentials_aligned": {"r²SCAN": {"valence_band_top_eV": 0.0, "conduction_band_bottom_eV": 4.94}, "HSE06": {"valence_band_top_eV": -0.61, "conduction_band_bottom_eV": 5.17}}, "host_static_permittivity_in_r²SCAN_principal_values": [5.0, 5.1, 8.9], "r²SCAN": {"moments_and_shares": "within VASP's atomic spheres", "nearest_atoms_of_the_replaced_atom_Å": {"N": [1.21, 1.21]}, "by_charge": {"+3": {"nearest_atoms_Å": {"N": [2.31, 2.35, 2.36, 2.44, 2.46], "C": [2.75, 2.84]}, "guest_off_its_site_Å": 2.46, "largest_move_of_a_host_atom_Å": 1.28, "the_cell's_moment_μB": 1, "moment_on_the_guest_μB": 0.08, "highest_filled_orbital": {"eV": 0.99, "percent_on_the_guest": 13}, "lowest_empty_orbital": {"eV": 2.42, "percent_on_the_guest": 29}}, "+2": {"nearest_atoms_Å": {"Si": [2.55], "N": [2.59, 2.64, 2.93, 3.0, 3.02], "C": [2.99, 3.01]}, "guest_off_its_site_Å": 1.79, "largest_move_of_a_host_atom_Å": 2.36, "the_cell's_moment_μB": 0, "highest_filled_orbital": {"eV": 0.37, "percent_on_the_guest": 30}, "lowest_empty_orbital": {"eV": 2.28, "percent_on_the_guest": 8}}, "+1": {"nearest_atoms_Å": {"N": [2.36, 2.81, 2.82], "Si": [2.5]}, "guest_off_its_site_Å": 1.27, "largest_move_of_a_host_atom_Å": 2.43, "the_cell's_moment_μB": 1, "moment_on_the_guest_μB": 0.04, "highest_filled_orbital": {"eV": 0.88, "percent_on_the_guest": 8}, "lowest_empty_orbital": {"eV": 2.62, "percent_on_the_guest": 22}}, "0": {"nearest_atoms_Å": {"Si": [2.67, 2.67], "N": [2.73, 2.75]}, "guest_off_its_site_Å": 0.43, "largest_move_of_a_host_atom_Å": 2.34, "the_cell's_moment_μB": 0, "highest_filled_orbital": {"eV": 0.89, "percent_on_the_guest": 14}, "lowest_empty_orbital": {"eV": 4.03, "percent_on_the_guest": 4}}, "-2": {"nearest_atoms_Å": {"N": [2.03, 2.03]}, "guest_off_its_site_Å": 0.87, "largest_move_of_a_host_atom_Å": 1.3, "the_cell's_moment_μB": 0, "highest_filled_orbital": {"eV": 0.71, "percent_on_the_guest": 7}, "lowest_empty_orbital": {"eV": 4.8, "percent_on_the_guest": 17}}}}, "HSE06": {"moments_and_shares": "Hirshfeld's and Voronoi's, in our DFT code", "nearest_atoms_of_the_replaced_atom_Å": {"N": [1.2, 1.2]}, "by_charge": {"+4": {"nearest_atoms_Å": {"N": [2.2, 2.29, 2.31, 2.36], "C": [2.72]}, "guest_off_its_site_Å": 2.74, "largest_move_of_a_host_atom_Å": 1.18, "the_cell's_moment_μB": 0, "highest_filled_orbital": {"eV": -0.06, "percent_on_the_guest": 0}, "lowest_empty_orbital": {"eV": 3.35, "percent_on_the_guest": 26}}, "+3": {"nearest_atoms_Å": {"N": [2.3, 2.34, 2.36, 2.43, 2.44], "C": [2.74, 2.85]}, "guest_off_its_site_Å": 2.47, "largest_move_of_a_host_atom_Å": 1.3, "the_cell's_moment_μB": 1, "moment_on_the_guest_μB": 0.1, "highest_filled_orbital": {"eV": 1.15, "percent_on_the_guest": 8}, "lowest_empty_orbital": {"eV": 3.61, "percent_on_the_guest": 25}}, "+2": {"nearest_atoms_Å": {"Si": [2.54], "N": [2.55, 2.61, 2.87, 2.97, 3.06], "C": [2.98, 2.99]}, "guest_off_its_site_Å": 1.85, "largest_move_of_a_host_atom_Å": 2.31, "the_cell's_moment_μB": 0, "highest_filled_orbital": {"eV": 0.62, "percent_on_the_guest": 29}, "lowest_empty_orbital": {"eV": 3.56, "percent_on_the_guest": 18}}, "+1": {"nearest_atoms_Å": {"N": [2.33, 2.76, 2.77], "Si": [2.5]}, "guest_off_its_site_Å": 1.23, "largest_move_of_a_host_atom_Å": 2.42, "the_cell's_moment_μB": 1, "moment_on_the_guest_μB": 0.08, "highest_filled_orbital": {"eV": 0.88, "percent_on_the_guest": 8}, "lowest_empty_orbital": {"eV": 3.62, "percent_on_the_guest": 24}}, "0": {"nearest_atoms_Å": {"Si": [2.67, 2.68], "N": [2.75, 2.76]}, "guest_off_its_site_Å": 0.42, "largest_move_of_a_host_atom_Å": 2.37, "the_cell's_moment_μB": 0, "highest_filled_orbital": {"eV": 1.05, "percent_on_the_guest": 16}, "lowest_empty_orbital": {"eV": 5.17, "percent_on_the_guest": 24}}, "-2": {"nearest_atoms_Å": {"N": [2.0, 2.0]}, "guest_off_its_site_Å": 0.86, "largest_move_of_a_host_atom_Å": 1.28, "the_cell's_moment_μB": 0, "highest_filled_orbital": {"eV": 0.75, "percent_on_the_guest": 5}, "lowest_empty_orbital": {"eV": 5.75, "percent_on_the_guest": 9}}}}, "DD-RSH-CAM": {"moments_and_shares": "Hirshfeld's and Voronoi's, in our DFT code", "nearest_atoms_of_the_replaced_atom_Å": {"N": [1.19, 1.19]}, "by_charge": {"+4": {"nearest_atoms_Å": {"N": [2.23, 2.29, 2.34, 2.35], "C": [2.7]}, "guest_off_its_site_Å": 2.76, "largest_move_of_a_host_atom_Å": 1.2, "the_cell's_moment_μB": 0, "highest_filled_orbital": {"eV": -0.06, "percent_on_the_guest": 0}, "lowest_empty_orbital": {"eV": 5.05, "percent_on_the_guest": 36}}, "+3": {"nearest_atoms_Å": {"N": [2.28, 2.36, 2.36, 2.41, 2.44], "C": [2.71, 2.82]}, "guest_off_its_site_Å": 2.49, "largest_move_of_a_host_atom_Å": 1.42, "the_cell's_moment_μB": 1, "moment_on_the_guest_μB": 0.07, "highest_filled_orbital": {"eV": 1.04, "percent_on_the_guest": 6}, "lowest_empty_orbital": {"eV": 5.49, "percent_on_the_guest": 29}}, "+2": {"nearest_atoms_Å": {"Si": [2.54, 3.16], "N": [2.58, 2.62, 2.86, 2.95, 3.08], "C": [2.98, 2.99]}, "guest_off_its_site_Å": 1.86, "largest_move_of_a_host_atom_Å": 2.25, "the_cell's_moment_μB": 0, "highest_filled_orbital": {"eV": 0.91, "percent_on_the_guest": 31}, "lowest_empty_orbital": {"eV": 5.33, "percent_on_the_guest": 28}}, "+1": {"nearest_atoms_Å": {"N": [2.31, 2.67, 2.78], "Si": [2.5]}, "guest_off_its_site_Å": 1.17, "largest_move_of_a_host_atom_Å": 2.41, "the_cell's_moment_μB": 1, "moment_on_the_guest_μB": 0.07, "highest_filled_orbital": {"eV": 0.74, "percent_on_the_guest": 19}, "lowest_empty_orbital": {"eV": 5.44, "percent_on_the_guest": 29}}, "0": {"nearest_atoms_Å": {"Si": [2.72, 2.73], "N": [2.74, 2.75, 3.38]}, "guest_off_its_site_Å": 0.39, "largest_move_of_a_host_atom_Å": 2.39, "the_cell's_moment_μB": 0, "highest_filled_orbital": {"eV": 1.41, "percent_on_the_guest": 18}, "lowest_empty_orbital": {"eV": 6.68, "percent_on_the_guest": 28}}, "-2": {"nearest_atoms_Å": {"N": [2.0, 2.0]}, "guest_off_its_site_Å": 0.89, "largest_move_of_a_host_atom_Å": 1.27, "the_cell's_moment_μB": 0, "highest_filled_orbital": {"eV": 0.81, "percent_on_the_guest": 5}, "lowest_empty_orbital": {"eV": 7.33, "percent_on_the_guest": 17}}}}}, "structure": {"host": {"relaxed_in": "r²SCAN", "relaxed_by": "our DFT code", "cell": {"a": 5.467, "b": 13.926, "c": 4.85}, "sites": [["Si", "8b", 0.097, 0.2023, 0], ["C", "4a", 0, 0, 0.0491], ["N", "8b", 0.0282, 0.0856, 0.0553], ["N", "8b", 0.1257, 0.228, 0.6543]], "starting_structure": "a calculated one from the Materials Project"}, "defect_in_r²SCAN": {"supercell_vectors_Å": [[10.935, 0.0, 0.0], [5.467, -6.963, -7.274], [5.467, 6.963, -7.274]], "the_16_nearest_atoms_from_the_guest_by_charge_Å": {"+3": [["N", -0.1, 1.05, 2.05], ["N", 2.34, -0.18, -0.19], ["N", -0.3, -0.2, -2.33], ["N", -2.44, -0.09, -0.07], ["N", -0.92, -2.26, 0.3], ["C", 2.53, 1.04, -0.24], ["C", -0.19, 0.99, -2.66], ["Si", -2.49, -1.78, -0.44], ["C", -2.94, 1.03, -0.16], ["N", 0.01, 2.13, 2.46], ["Si", -0.91, -2.45, 1.97], ["N", 1.78, -2.8, 0.3], ["Si", 0.33, -3.29, -0.49], ["N", 2.55, 2.24, -0.21], ["Si", -0.78, -1.81, -2.84], ["Si", 2.97, -1.79, -0.46]], "+2": [["Si", -1.81, -1.78, -0.23], ["N", 1.4, -0.02, 2.18], ["N", 1.46, -0.04, -2.21], ["N", 2.04, -2.05, 0.49], ["C", 1.33, 1.16, -2.42], ["N", -0.67, -2.87, 0.52], ["C", 1.38, 1.18, 2.4], ["N", -1.78, 2.44, -0.03], ["Si", 0.88, -3.12, -0.24], ["N", 0.7, -2.65, -1.89], ["Si", 1.9, -1.67, 2.17], ["N", -2.78, 1.96, -0.01], ["N", -2.04, -2.07, -1.91], ["N", 1.12, 2.34, -2.47], ["Si", 1.9, -1.66, -2.62], ["N", 1.3, 2.37, 2.55]], "+1": [["N", -0.92, 2.17, -0.18], ["Si", -1.34, -2.07, -0.38], ["N", 1.85, -0.29, 2.1], ["N", -2.07, 1.9, -0.22], ["C", 1.85, 0.92, 2.24], ["N", -0.19, -3.16, 0.36], ["N", 1.96, -0.3, -2.5], ["C", 1.8, 0.89, -2.58], ["N", 2.52, -2.31, 0.34], ["N", -1.56, -2.35, -2.07], ["N", 1.78, 2.11, 2.36], ["Si", 1.36, -3.35, -0.4], ["N", 1.58, 2.08, -2.54], ["Si", 2.37, -1.93, 2.01], ["N", -2.9, -2.27, 0.35], ["N", 1.17, -2.9, -2.06]], "0": [["Si", -0.49, -2.62, 0.16], ["Si", 0.5, 2.62, 0.16], ["N", -0.06, 0.58, 2.67], ["N", 0.03, -0.53, 2.7], ["N", -2.51, -1.15, -1.95], ["C", -2.74, 0.03, -2.01], ["C", 2.74, -0.02, -2.01], ["N", 2.57, 1.17, -1.97], ["N", 0.68, 3.15, -1.5], ["N", -0.68, -3.16, -1.5], ["N", 2.88, -1.22, -1.97], ["N", -2.94, 1.22, -1.99], ["N", -2.02, -3.08, 0.94], ["N", 2.02, 3.09, 0.94], ["N", 0.69, -3.67, 0.94], ["N", -0.69, 3.69, 0.94]], "-2": [["N", 1.18, 1.64, -0.18], ["N", -1.18, -1.64, -0.17], ["Si", -0.77, -3.03, -1.03], ["Si", 0.76, 3.03, -1.03], ["C", 2.79, 0.03, 1.76], ["C", -2.8, -0.03, 1.77], ["N", 2.87, -1.18, 1.65], ["N", -2.67, -1.22, 1.94], ["N", 2.69, 1.22, 1.92], ["N", -2.9, 1.18, 1.65], ["Si", -2.07, -2.69, 1.1], ["Si", 2.07, 2.69, 1.1], ["N", 0.69, -3.75, -0.37], ["C", 0.0, 0.0, 3.84], ["N", -0.69, 3.76, -0.37], ["N", 0.66, 3.24, 2.06]]}}}, "notes": {"on all the methods": ["Charges from +4 to −2 were calculated, in a supercell of 84 atoms whose images lie 10.9 Å apart. There, at one mean-value k-point, away from Γ, VASP relaxed 137 defect structures with PBEsol, and then, with r²SCAN, the best at each charge that the defect held. A relaxation stops, often at its first step in the second functional, once it is predicted to gain under 4 meV more in the first or 8 meV in the second (16 after its first step), and that gain is counted. One that runs out of steps may have up to 50 meV left. The size correction (after Kumagai and Oba) uses a static permittivity of 5.0 to 8.9 by axis. Of the structures in PBEsol, 72 began from random distortions, at charges of +3, +2, +1, 0, −1 and −2, and nine of these came to no usable end. Where PBEsol left other forms near the best there, the lowest few were relaxed in r²SCAN too. Last, nine in PBEsol began from the best structure of a nearby charge, which led to a lower state at a charge of +3, +2, +1 and 0. That stage, with its finds carried to nearby charges, lowered the first supercell's own state by 6.46 eV at +4, 4.11 eV at +3, 2.95 eV at +2, 1.74 eV at +1, 2.46 eV at 0 and 1.21 eV at −2. After all that, two more structures were supplied, since other runs of ours suggested a lower state or a further stable charge. At +1 there was one that we had relaxed from HSE06's structure in a first pass. At +2 there was one that we had relaxed from the structure that was supplied at the next charge. Each was relaxed in r²SCAN in the first supercell and, if it was sound there, in the larger one, which decides. That lowered r²SCAN's own state by 0.24 eV at +2 and 0.51 eV at +1.", "No charge more negative than −2 was calculated, so any level at which this Cd takes electrons into its own s shell is missing.", "At a charge of +3 it has moved so far that it is really an interstitial beside a vacancy.", "This Cd has no valence electron left to give once the defect's charge is −2, so at 0 and +2 the further holes are on the host's atoms.", "Only the nearest neighbours are listed, so longer bonds may be left out.", "Every value leaves out spin–orbit coupling, which in r²SCAN hardly changes the host's gap.", "The host was relaxed with its symmetry kept. On a coarser k-mesh that both codes took, VASP's gap with the supercell's PAW files differs from our DFT code's in HSE06 by +0.001 eV (+0.0%), and in DD-RSH-CAM by +0.026 eV (+0.4%).", "DD-RSH-CAM's share of exact exchange comes from the electronic permittivity in r²SCAN, and wasn't made self-consistent. Fitted to the screening in the random-phase approximation on r²SCAN's bands, its inverse range is 1.31 Å⁻¹.", "The search can still miss a lower structure. In 91 settled defects of a random sample, twelve further random starting structures at each charge that they held lowered the least energy at some Fermi level by over 0.1 eV in 11, in r²SCAN's first supercell. The median of those falls was 0.4 eV (17% of the gap), and the largest 1.9 eV. Counting unstable charges too, 27 of 424 states fell by over 0.1 eV. This record's values include no such further random structures.", "To scale any error here, 0.1 eV is 1.7% of this crystal's gap in HSE06. The tests and other runs of ours that the methods' notes cite mostly used earlier builds of the programs."], "on r²SCAN": ["Aligned by the mean electrostatic potential, HSE06's valence-band top lies 0.61 eV below r²SCAN's, and its conduction-band bottom 0.23 eV above r²SCAN's, whose gap is 4.94 eV with the supercell's settings. Unless it is said below, a deep level stays put while those edges move, so its depth changes by that edge's shift.", "With r²SCAN, VASP also relaxed the states that are stable or nearly so in a larger supercell, of 168 atoms whose images lie 13.9 Å apart, and corrected them likewise. That changed their energies by +0.21 eV at +4, +0.18 eV at +3, +0.09 eV at +2, 0.00 eV at +1, 0.00 eV at 0, +0.03 eV at −1 and +0.19 eV at −2. The results include those changes, while the structures and the relaxation that follows a capture are the first cell's. Any other charge takes the change of the nearest one that was repeated. Counting from the valence-band top, the first cell alone gave (+4/+3) at 0.00 eV; (+3/+2) at 0.91 eV; (+2/+1) at 1.40 eV; (+1/0) at 1.77 eV; (0/−2) at 3.31 eV.", "The level (0/−2) takes more than one electron at once (negative U), and there the charge −1 lies 0.64 eV higher.", "At a charge of −2, it has 2 N at 2.03 Å, where C had 2 N at 1.20 Å, and lies 0.9 Å off the site, and 2 N atoms have moved 1.3 Å away from the defect's site. At a charge of 0, it has 2 Si at 2.67 Å and 2 N at 2.74 Å, where C had 2 N at 1.20 Å, and lies 0.4 Å off the site, and 2 N atoms have moved 2.3 Å off their sites, and two N have formed a bond of 1.12 Å. At a charge of +1, with one unpaired electron and 70% of the atoms' spin on one N, it has 3 N at 2.36 to 2.82 Å and 1 Si at 2.50 Å, where C had 2 N at 1.20 Å, and lies 1.3 Å off the site, and one N atom has moved 2.4 Å off its site, and two N have formed a bond of 1.19 Å. At a charge of +2, it has 1 Si at 2.55 Å, 5 N at 2.59 to 3.02 Å and 2 C at 3.00 Å, where C had 2 N at 1.20 Å (of which 1 N is now 3.41 Å away), and lies 1.8 Å off the site, and one N atom has moved 2.4 Å off its site, and two N have formed a bond of 1.11 Å. At a charge of +3, with one unpaired electron and 74% of the atoms' spin on two N, it has 5 N at 2.31 to 2.46 Å and 1 C at 2.75 Å, where C had 2 N at 1.20 Å (of which 1 N is now 3.26 Å away), and lies 2.5 Å off the site, and one N atom has moved 1.3 Å towards the defect's site, and two N have formed a bond of 1.17 Å.", "At a charge of +4 it or the atoms near it can rearrange, but the best such structure that was found misses being stable by 0.04 eV where it comes nearest: it has 4 N at 2.21 to 2.38 Å, where C had 2 N at 1.20 Å (of which 2 N are now 2.98 to 3.47 Å away), and lies 2.7 Å off the site, and one N atom has moved 1.2 Å towards the defect's site, and two N have formed a bond of 1.11 Å.", "By these energies the crystal can't form from N₂ at 1000 K and 1 bar (−1.03 eV for N), so, of the growths that its competing phases allow, the one that needs the least of that gas is taken, whether or not it is the best. These energies put the crystal 82 meV per atom above its competing phases of other formulas, so it is taken as level with them, which narrows the chemical potentials' range or fixes them.", "At a charge of +1 the defect can capture an electron from the conduction-band bottom, which frees 4.00 eV. The atoms then rearrange, by 21.0 amu^½ Å in mass-weighted distance, and give 1.76 eV to phonons, so the emission peaks at 2.24 eV. Of that relaxation, 0.26 eV is the correction for the cell's size, mostly for the ions' polarisation beyond it. The motion and its forces are only those within the cell. An atom moves by 1.5 Å or more, even to the nearest copy of the final structure. Any error in HSE06's gap passes into these energies. So this capture's relaxation may include a step from one well to another, which one pair of parabolas doesn't describe, and no phonon energy, Huang–Rhys factor, barrier or width is given. The electron is taken from its band's edge, though by this method it first traps itself in this crystal, by 1.38 eV, which would lower the zero-phonon line by as much. In our tests of an earlier version of this method in GaN, emission peaks were 0.15 to 0.9 eV too low, or 4 to 26% of its gap.", "The study stops at a charge of −2, though the defect may have room for more electrons. So a level may be missing, and the formation energy too high where the Fermi level is high. Runs beyond it were made, but some didn't settle or moved atoms too far out for this cell.", "With the Fermi level less than 0.04 eV above the valence-band top, or less than 0.48 eV below the conduction-band bottom, its energy is below zero, so it would form until it had pushed the Fermi level back. No growth is in equilibrium with so unstable a crystal. ", "The supercell's shape and volume were held, and the strain around this Cd reaches its images, so the formation energies may be too high or too low.", "The size correction reaches 4.5 eV in the first supercell, so the energy at a charge of +4 and +3 is less sure. HSE06 often makes so wide a gap too narrow, by a few tenths of an eV or, in the widest, by over 2 eV, so levels may lie further from one edge or both than is given, and one just inside the true gap may be missed. The edges' error also passes into the formation energies of charged states, and of those with a shallow or localised carrier.", "The chemical potentials rest on energies at 0 K in r²SCAN, by our DFT code, of the elements, the host and any competing phases, each relaxed within its symmetry and searched for lower magnetic states in small cells. Those phases were picked from lists of known and predicted crystals by earlier calculations and learned potentials' estimates, so one may have been missed. Unmeasured cells that seem to be only the host with a little of the guest weren't counted.", "The formation energy depends only on the difference between the two chemical potentials, and other pairs may give the same."], "on HSE06": ["Our DFT code then relaxed the perfect cell and ten of the defect's structures in HSE06, on the same lattice. The perfect cell's atoms moved by up to 0.01 Å, which gained 0.07 eV, and the defect's structures were given the same moves beforehand. The valence-band top and the gap of 5.78 eV are HSE06's by our DFT code for the crystal's own cell, whose atoms were relaxed likewise, but on a k-mesh and with its symmetry kept. That widened the gap by 0.01 eV.", "At each structure's end our DFT code searched for a lower electronic state, with the net spin free. The atoms were held in that search, so it can miss a state that is lower only once they have moved. For the states that count it found none more than 0.03 eV lower.", "At a charge of +1 the defect was also relaxed from the structure and spin that it has in DD-RSH-CAM, which gave the state that counts, whose gain on relaxing is from there. Last, this hybrid relaxed the defect straight from each supplied structure. At +2 that gave the state that counts, whose gain on relaxing is from there. At +1 that gave no clearly lower state that is counted.", "With r²SCAN, VASP also relaxed the states that are stable or nearly so in a larger supercell, of 168 atoms whose images lie 13.9 Å apart, and corrected them likewise. That changed their energies by +0.21 eV at +4, +0.18 eV at +3, +0.09 eV at +2, 0.00 eV at +1, 0.00 eV at 0, +0.03 eV at −1 and +0.19 eV at −2. HSE06 wasn't run in that cell, and its energies at those charges are given the same changes. Any other charge takes the change of the nearest one that was repeated.", "As the Fermi level rises through the gap, the defect's charge goes from +4 to +3, then +2, then +1, then 0, then −2. (+4/+3) lies 0.26 eV above the valence-band top and 5.52 eV below the conduction-band bottom. (+3/+2) lies 0.73 eV above the valence-band top and 5.05 eV below the conduction-band bottom. (+2/+1) lies 1.46 eV above the valence-band top and 4.32 eV below the conduction-band bottom. (+1/0) lies 1.60 eV above the valence-band top and 4.18 eV below the conduction-band bottom. (0/−2) lies 3.47 eV above the valence-band top and 2.32 eV below the conduction-band bottom. It takes more than one electron at once (negative U), and there the charge −1 lies 0.76 eV higher.", "Counting from the valence-band top, the study from r²SCAN's energies, in HSE06's gap of 5.77 eV on r²SCAN's structure, has (+3/+2) at 0.82 eV; (+2/+1) at 1.32 eV; (+1/0) at 1.77 eV; (0/−2) at 3.41 eV.", "At a charge of −2, it has 2 N at 2.00 Å, where C had 2 N at 1.20 Å, and lies 0.9 Å off the site, and 2 N atoms have moved 1.3 Å away from the defect's site. At a charge of 0, it has 2 Si at 2.67 Å and 2 N at 2.76 Å, where C had 2 N at 1.20 Å and 1 Si at 2.87 Å, and lies 0.4 Å off the site, and 2 N atoms have moved 2.3 to 2.4 Å off their sites, and two N have formed a bond of 1.09 Å. At a charge of +1, with one unpaired electron and 58% of the atoms' spin on one N, it has 3 N at 2.33 to 2.77 Å and 1 Si at 2.50 Å, where C had 2 N at 1.20 Å, and lies 1.2 Å off the site, and one N atom has moved 2.4 Å off its site, and two N have formed a bond of 1.17 Å. At a charge of +2, it has 1 Si at 2.54 Å, 5 N at 2.55 to 3.06 Å and 2 C at 2.99 Å, where C had 2 N at 1.20 Å (of which 1 N is now 3.42 Å away), and lies 1.8 Å off the site, and one N atom has moved 2.3 Å off its site, and two N have formed a bond of 1.09 Å. At a charge of +3, with one unpaired electron and 74% of the atoms' spin on two N, it has 5 N at 2.30 to 2.44 Å and 1 C at 2.74 Å, where C had 2 N at 1.20 Å (of which 1 N is now 3.27 Å away), and lies 2.5 Å off the site, and one N atom has moved 1.3 Å towards the defect's site, and two N have formed a bond of 1.15 Å.", "The defect's own relaxation in HSE06 gained 0.06 eV at +4, 0.03 eV at +3, 0.07 eV at +2, 0.22 eV at +1, 0.02 eV at 0, 0.04 eV at −1 and 0.04 eV at −2.", "At a charge of +1 the defect can capture an electron from the conduction-band bottom, which frees 4.18 eV. The atoms then rearrange, by 21.1 amu^½ Å in mass-weighted distance, and give 2.04 eV to phonons, so the emission peaks at 2.13 eV. Of that relaxation, 0.27 eV is the correction for the cell's size, mostly for the ions' polarisation beyond it. The motion and its forces are only those within the cell. An atom moves by 1.5 Å or more, even to the nearest copy of the final structure. Any error in HSE06's gap passes into these energies. So this capture's relaxation may include a step from one well to another, which one pair of parabolas doesn't describe, and no phonon energy, Huang–Rhys factor, barrier or width is given. This hybrid's light, as it's calculated here, wasn't checked against measurement.", "That near the valence-band top, and at so high a charge, (+4/+3) may not lie in the gap at all, given the error of the correction for the cell's size. The study stops at a charge of −2, though the defect may have room for more electrons. So a level may be missing where the Fermi level is high. Runs beyond it were made, but some didn't settle or moved atoms too far out for this cell.", "The charge +1 is stable by only 0.07 eV, which is within this method's error, so it may not be stable at all. In the study in r²SCAN, the last hole at a charge of +4 is bound hardly more deeply, if at all, than one that traps itself in the perfect crystal, which gains 0.30 eV with its self-interaction avoided. So it may belong or pass to the host, and that charge may not be stable. HSE06 often makes so wide a gap too narrow, by a few tenths of an eV or, in the widest, by over 2 eV, so levels may lie further from one edge or both than is given, and one just inside the true gap may be missed.", "The search can miss holes that are trapped on separate anions, and the hybrid was given a further start for them only where its notes say so, on one choice of atoms. So a state with several holes may lie lower than any here, by some tenths of an eV or more, which would move or add levels on the valence band's side."], "on DD-RSH-CAM": ["Our DFT code then relaxed the perfect cell and ten of the defect's structures in DD-RSH-CAM, on the same lattice. The perfect cell's atoms moved by up to 0.05 Å, which gained 0.36 eV, and the defect's structures were given the same moves beforehand. The valence-band top and the gap of 7.46 eV are DD-RSH-CAM's by our DFT code for the crystal's own cell, whose atoms were relaxed likewise, but on a k-mesh and with its symmetry kept. That widened the gap by 0.04 eV. DD-RSH-CAM's share of exact exchange falls from 100% at short range to 30% at long range, which is the inverse of the crystal's electronic permittivity, and is half way between at 0.4 Å.", "At each structure's end our DFT code searched for a lower electronic state, with the net spin free. The atoms were held in that search, so it can miss a state that is lower only once they have moved. For the states that count it found none more than 0.03 eV lower.", "At a charge of +1 the defect was also relaxed from the structure and spin that it has in HSE06, which gave no clearly lower state that it holds tightly. Last, this hybrid relaxed the defect straight from each supplied structure. At +2 that gave the state that counts, whose gain on relaxing is from there. At +1 that gave no clearly lower state that is counted.", "With r²SCAN, VASP also relaxed the states that are stable or nearly so in a larger supercell, of 168 atoms whose images lie 13.9 Å apart, and corrected them likewise. That changed their energies by +0.21 eV at +4, +0.18 eV at +3, +0.09 eV at +2, 0.00 eV at +1, 0.00 eV at 0, +0.03 eV at −1 and +0.19 eV at −2. DD-RSH-CAM wasn't run in that cell, and its energies at those charges are given the same changes. Any other charge takes the change of the nearest one that was repeated.", "As the Fermi level rises through the gap, the defect's charge goes from +4 to +3, then +2, then +1, then 0, then −2. (+4/+3) lies 1.30 eV above the valence-band top and 6.16 eV below the conduction-band bottom. (+3/+2) lies 1.77 eV above the valence-band top and 5.69 eV below the conduction-band bottom. (+2/+1) lies 2.31 eV above the valence-band top and 5.14 eV below the conduction-band bottom. (+1/0) lies 2.78 eV above the valence-band top and 4.68 eV below the conduction-band bottom. (0/−2) lies 4.46 eV above the valence-band top and 3.00 eV below the conduction-band bottom. It takes more than one electron at once (negative U), and there the charge −1 lies 0.59 eV higher.", "Counting from the valence-band top, the study from r²SCAN's energies, in HSE06's gap of 5.8 eV, has (+3/+2) at 0.82 eV; (+2/+1) at 1.32 eV; (+1/0) at 1.77 eV; (0/−2) at 3.41 eV. That puts (+3/+2) 4.95 eV, (+2/+1) 4.46 eV, (+1/0) 4.00 eV and (0/−2) 2.36 eV below HSE06's conduction-band bottom.", "At a charge of −2, it has 2 N at 2.00 Å, where C had 2 N at 1.19 Å, and lies 0.9 Å off the site, and 2 N atoms have moved 1.3 Å away from the defect's site. At a charge of 0, it has 2 Si at 2.73 Å and 2 N at 2.75 Å, where C had 2 N at 1.19 Å and 2 Si at 2.87 Å, and lies 0.4 Å off the site, and 2 N atoms have moved 2.4 Å off their sites, and two N have formed a bond of 1.08 Å. At a charge of +1, with one unpaired electron and 64% of the atoms' spin on one N, it has 3 N at 2.31 to 2.78 Å and 1 Si at 2.50 Å, where C had 2 N at 1.19 Å, and lies 1.2 Å off the site, and one N atom has moved 2.4 Å off its site, and two N have formed a bond of 1.16 Å. At a charge of +2, it has 1 Si at 2.54 Å, 5 N at 2.58 to 3.08 Å and 2 C at 2.98 Å, where C had 2 N at 1.19 Å (of which 1 N is now 3.38 Å away), and lies 1.9 Å off the site, and one N atom has moved 2.2 Å off its site, and two N have formed a bond of 1.07 Å. At a charge of +3, with one unpaired electron and 79% of the atoms' spin on two N, it has 5 N at 2.28 to 2.44 Å and 1 C at 2.71 Å, where C had 2 N at 1.19 Å (of which 1 N is now 3.30 Å away), and lies 2.5 Å off the site, and one N atom has moved 1.4 Å off its site, and two N have formed a bond of 1.14 Å.", "The defect's own relaxation in DD-RSH-CAM gained 0.25 eV at +4, 0.19 eV at +3, 0.55 eV at +2, 0.84 eV at +1, 0.09 eV at 0, 0.24 eV at −1 and 0.29 eV at −2.", "At a charge of +1 the defect can capture an electron from the conduction-band bottom, which frees 4.68 eV. The atoms then rearrange, by 20.9 amu^½ Å in mass-weighted distance, and give 2.11 eV to phonons, so the emission peaks at 2.57 eV. Of that relaxation, 0.27 eV is the correction for the cell's size, mostly for the ions' polarisation beyond it. The motion and its forces are only those within the cell. An atom moves by 1.5 Å or more, even to the nearest copy of the final structure. Any error in DD-RSH-CAM's gap passes into these energies. So this capture's relaxation may include a step from one well to another, which one pair of parabolas doesn't describe, and no phonon energy, Huang–Rhys factor, barrier or width is given. This hybrid's light, as it's calculated here, wasn't checked against measurement.", "The study stops at a charge of −2, though the defect may have room for more electrons. So a level may be missing where the Fermi level is high. Runs beyond it were made, but some didn't settle or moved atoms too far out for this cell.", "In the study in r²SCAN, the last hole at a charge of +4 is bound hardly more deeply, if at all, than one that traps itself in the perfect crystal, which gains 0.30 eV with its self-interaction avoided. So it may belong or pass to the host, and that charge may not be stable.", "The search can miss holes that are trapped on separate anions, and the hybrid was given a further start for them only where its notes say so, on one choice of atoms. So a state with several holes may lie lower than any here, by some tenths of an eV or more, which would move or add levels on the valence band's side."]}, "run_times": ["HSE06 single point, with a search for lower states, in our DFT code, 2 runs (84 atoms): 105 to 262 s each on 8 vCPUs (AMD EPYC).", "HSE06 relaxation, with a search for lower states, in our DFT code, 11 runs (84 atoms): 236 to 2,553 s each on 8 vCPUs (AMD EPYC, Intel Xeon).", "HSE06 band edges of the host in our DFT code (14 atoms): 15 s on 16 vCPUs (AMD EPYC).", "HSE06 relaxation of the host's own cell in our DFT code (14 atoms): 46 s on 8 vCPUs (Intel Xeon).", "HSE06 band edges of the host in our DFT code (14 atoms): 40 s on 8 vCPUs (AMD EPYC).", "DD-RSH-CAM single point, with a search for lower states, in our DFT code, 2 runs (84 atoms): 175 to 283 s each on 8 vCPUs (AMD EPYC).", "DD-RSH-CAM relaxation, with a search for lower states, in our DFT code, 11 runs (84 atoms): 471 to 4,721 s each on 8 vCPUs (AMD EPYC, Intel Xeon).", "DD-RSH-CAM band edges of the host in our DFT code (14 atoms): 22 s on 16 vCPUs (AMD EPYC).", "DD-RSH-CAM relaxation of the host's own cell in our DFT code (14 atoms): 86 s on 8 vCPUs (AMD EPYC).", "DD-RSH-CAM band edges of the host in our DFT code (14 atoms): 120 s on 8 vCPUs (Intel Xeon).", "HSE06 relaxation, with a search for lower states, in our DFT code (84 atoms): 22 s on one H100.", "DD-RSH-CAM relaxation, with a search for lower states, in our DFT code (84 atoms): 33 s on one H100.", "HSE06 single point of a reference in our DFT code, 2 runs (2 to 4 atoms): 26 to 33 s each on 8 vCPUs (AMD EPYC).", "r²SCAN single point, with a search for lower states, in our DFT code, 6 runs (84 atoms): 35 to 85 s each on 8 vCPUs (AMD EPYC, Intel Xeon).", "r²SCAN single point of a reference in our DFT code, 2 runs (2 to 4 atoms): 4 s each on 8 vCPUs (AMD EPYC).", "G₀W₀ of the host in our DFT code (14 atoms): 20 s on 16 vCPUs (Intel Xeon).", "G₀W₀ of a doped supercell in our DFT code, 3 runs (84 atoms): 53 to 100 s each on 16 vCPUs (AMD EPYC, AMD EPYC 9755)."]}